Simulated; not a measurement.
{"formula": "La3Au3Sb4", "space_group": "I-43d", "property": "dielectric response", "method": {"name": "r²SCAN perturbation theory for the field, and r²SCAN+rVV10 finite displacements for the vibrations, at 0 K", "program": "dft", "known_error": "In our tests against measurements, in r²SCAN, electronic permittivities over 5, in transition metals' compounds, were typically 16% too high (12 crystals), and static ones from 20 to 40 were 16% off (20, mostly measured at room temperature)."}, "notes": ["In our tests on crystals that have gaps under 1.5 eV and no Pb or Bi, the electronic permittivity was up to 40% off.", "The indices and the reflectance, at normal incidence, hold well below the gap and above the vibrations, and the polarisability is by Clausius and Mossotti's relation.", "Tensors have x along a and y in the plane of a and b, and a Born tensor is that of the atom at its site's listed position, with a row for each direction of the field.", "The listed frequencies are harmonic, at Γ and transverse, with each degenerate set given once. Stability away from Γ wasn't calculated.", "The static permittivity is for a cell that keeps its shape, so it leaves out any part from a piezoelectric strain.", "The values leave out spin–orbit coupling.", "The remaining notes are on the crystal's structure and ground state.", "Without spin–orbit coupling, a narrow gap in r²SCAN+rVV10 of a compound of Sb, Te, Hg or Tl can be too wide as well as too narrow.", "With spin–orbit coupling a gap in r²SCAN+rVV10 is usually too narrow, so it needn't be nearer the real one than the gap without."], "caution": "Some of these results are doubtful; see the notes after them.", "structure": {"cell": {"a": 10.158}, "sites": [["La", "12a", 0.375, 0, 0.25], ["Au", "12b", 0.875, 0, 0.25], ["Sb", "16c", 0.0846, 0.0846, 0.0846]], "relaxed_in": "r²SCAN+rVV10", "starting_structure": "a calculated one from the Materials Project"}, "values": {"static_permittivity": 27.9, "electronic_permittivity": 22.5, "ionic_permittivity": 5.38, "refractive_index": 4.75, "principal_refractive_indices": [4.746, 4.746, 4.746], "birefringence": 0.0, "reflectance_below_the_gap": 0.425, "electronic_polarisability_Å3_per_formula_unit": 54.9, "static_permittivity_tensor": [[27.9, 0, 0], [0, 27.9, 0], [0, 0, 27.9]], "electronic_permittivity_tensor": [[22.5, 0, 0], [0, 22.5, 0], [0, 0, 22.5]], "born_charges_e": [{"site": "La", "mean": 3.05, "tensor": [[4.2, 0, 0], [0, 2.48, -0.19], [0, 0.19, 2.48]]}, {"site": "Au", "mean": -0.28, "tensor": [[0.21, 0, 0], [0, -0.52, -0.01], [0, 0.01, -0.52]]}, {"site": "Sb", "mean": -2.08, "tensor": [[-2.08, -0.47, 0.17], [0.17, -2.08, -0.47], [-0.47, 0.17, -2.08]]}], "infrared_active_frequencies_cm-1": [51, 58, 101, 103, 119, 129, 131, 150], "permittivity_that_each_adds": [0.53, 0.95, 0.15, 0.22, 0.45, 2.31, 0.2, 0.57], "other_optical_frequencies_cm-1": [52, 64, 65, 69, 84, 94, 97, 111, 116, 122, 124, 135, 141, 145, 153], "highest_polar_longitudinal_frequency_cm-1": 153}, "ground_state": {"method": "r²SCAN+rVV10", "program": "dft", "energy_above_hull_meV_per_atom": 0, "magnetic_order": "none"}, "notes_on_the_results": {"notes": ["The least direct gap is only 0.85 eV in r²SCAN, whose gaps are usually too narrow, so the electronic permittivity and the figures that follow from it may be too large. In our tests r²SCAN's ε∞ was 7% above measurement in GaAs, but 29% in Cu₂O, whose band edge has d states.", "Of the 5.38 that the ions add to the mean permittivity, 2.31 comes from the vibration at 129 cm⁻¹ (kinetic energy 53% La and 43% Sb), 0.95 from that at 58 cm⁻¹ (73% Au and 19% Sb) and 0.57 from that at 150 cm⁻¹ (48% Sb, 26% Au and 26% La). The lowest vibration that adds 0.1 or more is at 51 cm⁻¹ (68% Au and 23% La), and adds 0.53. The polar vibrations' mean frequency, weighted by what each adds and taken over inverse squares, is 86 cm⁻¹.", "The lowest optical vibration's kinetic energy is 68% Au and 23% La, and the highest one's 69% Sb and 30% Au.", "The remaining notes are on the crystal's structure and ground state.", "The ground state's band edges weren't searched for again with spin–orbit coupling, so its gap with that may be too wide."]}, "run_times": {"this_property": ["r²SCAN+rVV10 finite-difference Γ-point phonons with their ground state (20 atoms, 4×4×4 k-mesh): 3.5 min on 16 vCPUs (AMD EPYC).", "r²SCAN DFPT permittivity and Born charges with their ground state (20 atoms, 4×4×4 k-mesh, further k-points of its own for the field's response): 2.8 min on 16 vCPUs (AMD EPYC).", "Together these used 1.7 vCPU-hours."]}}